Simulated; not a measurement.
{"material": "A free film of monoclinic (P2₁/c) Hf0.5Zr0.5O2 with (011) faces, 8 layers of cations thick, in a 1×2 cell, at its crystal's own lattice, bare", "series": ["A free film of monoclinic (P2₁/c) Hf0.5Zr0.5O2 with (011) faces, 8 layers of cations thick, at its crystal's own lattice, bare. What changes is the cell, in which a larger one allows more reconstructions.", "A free film of a compound in the phase monoclinic (P2₁/c) with (011) faces, 8 layers of cations thick, in a 1×2 cell, at its crystal's own lattice, bare. What changes is the compound."], "method": "Plane-wave PAW DFT in VASP 6.6.1, with static nuclei and a 600 eV cutoff, on a neutral periodic film of Zr16Hf16O64 with 14 Å of vacuum and a dipole correction. It was cut from the crystal's r²SCAN+rVV10 structure (indexed on a cell of 5.107, 5.209 and 5.268 Å at 90.0°, 99.2° and 90.0°), with a face of 5.107 × 14.817 Å at 83.5°. Hf and Zr fill alternate planes, which cross the film. Energies are on a 2×1 k-mesh that is shifted off Γ. Levels are on a 2×1 one with Γ, which can miss a band's edge, and so are HSE06's energies, as differences from r²SCAN+rVV10's. One-shot HSE06 is HSE06's energy and levels on r²SCAN+rVV10's orbitals, without self-consistency. There is no vibrational energy, substrate or electrode. The learned potential PET-MAD, with an electrostatic term of ours, relaxed 724 arrangements of a face on 1 cut between the layers of cations, with the inside held, and then 14 whole films. With its steps, r²SCAN+rVV10 relaxed 1 structure. No larger cell was searched, and no other phase unless the film fell into it. Every atom was free, with no symmetry. The other functionals' values are single points on that structure and on its crystal's. By our own marks, a film keeps its phase if at most a twentieth of its middle layers' bonds break, as few are new, and as vectors they lie within 0.42 Å of the crystal's on average. A bond that moves by over 1.2 Å counts as broken.", "known_errors": ["r²SCAN+rVV10's bare surface energies, as means over Wulff shapes, against 17 measured on oxides, nearly all by calorimetry on powders: 28% off on average (our mark is 25%), and 7 are too large in size; the changes between them are 79% off (mark 50%), and 37 of 49 go the right way. This missed our marks. The measurements disagree too: monoclinic ZrO2 has 3.45 J/m² by its heat of solution (Radha et al., 2009), and 1.93 by that of adsorbing water (Drazin and Castro, 2015).", "r²SCAN+rVV10's shifts of the outer atoms, against 18 from diffraction on TiO2, Al2O3, MgO and ZnO: 64% off on average (our mark is 40%), and 12 are too large in size; 16 of 18 have the right sign. This missed our marks.", "The crystals' ionisation energies in HSE06, one-shot or self-consistent, against 9 from photoemission on oxides and GaN: 7% off on average (our mark is 10%), and 3 are too large in size; the changes between them are 71% off (mark 50%), and 24 of 27 go the right way. This missed our marks.", "A search with twice the effort, from another seed, found a lower form, by over 0.02 J/m², in 0 of 40 bare films that keep their phase. The largest gain was 0.00 J/m², or 0% of their mean surface energy.", "The records give the forms so found, but a film with no such start may have missed as much.", "In PBEsol, Quantum ESPRESSO's energies for each area differ from VASP's by 1.1% on average, in 82 of our bare films.", "On average over the 306 of our bare Hf0.5Zr0.5O2 films that had both, one-shot HSE06 differs from self-consistent HSE06 by 0.2% in the energy for each area, +0.05 eV (+0.6%) in the ionisation energy and +0.13 eV (+2.4%) in the gap."], "thickness_at_the_crystal's_density_nm": 1.47, "r²SCAN+rVV10_phase": "Of the 156 bonds that its middle has as cut, it has broken 0, and it has made 0 new. As vectors they lie 0.06 Å from the crystal's. The coordination there is 6.8. So it keeps its phase.", "energies": {"about": "The film's energy over that of its crystal, for the area of its two faces, so it's their mean.", "surface_energy_J_per_m2": {"r²SCAN+rVV10": 1.888, "r²SCAN": 1.666, "PBEsol": 1.559, "LDA": 1.757, "one-shot HSE06": 1.546, "spread_as_percent_of_the_main_value": 18}, "the_compound's_usual_phase": "monoclinic (P2₁/c)", "the_film's_energy_over_that_phase's_crystal_meV_per_cation": {"r²SCAN+rVV10": 553.7, "r²SCAN": 488.6, "PBEsol": 457.1, "LDA": 515.4, "one-shot HSE06": 453.5}}, "r²SCAN+rVV10_stress": {"about": "The film's stress beyond its crystal's, as the mean of its two faces. It's positive where a face would shrink, and x is along the cell's first axis.", "surface_stress_N_per_m": {"xx": -1.52, "yy": 2.06, "xy": 0.28}}, "levels_eV": {"the_top's_vacuum_over_the_bottom's": {"r²SCAN+rVV10": 0.0, "r²SCAN": 0.0, "PBEsol": 0.0, "LDA": 0.0}, "about_the_edges": "Against the vacuum beside each face. The film's own edges are its last filled and first empty levels, wherever in the film they lie. The crystal's edges are those of the bulk, placed by the mean potential at the middle layers' cations, so they leave out surface states and confinement.", "the_film's_own_edges": {"r²SCAN+rVV10": {"top": {"ionisation_energy": 6.29, "electron_affinity": 2.09}, "bottom": {"ionisation_energy": 6.3, "electron_affinity": 2.09}, "gap": 4.21}, "one-shot HSE06": {"top": {"ionisation_energy": 7.05, "electron_affinity": 1.65}, "bottom": {"ionisation_energy": 7.05, "electron_affinity": 1.65}, "gap": 5.4}}, "the_crystal's_edges": {"r²SCAN+rVV10": {"top": {"ionisation_energy": 6.31, "electron_affinity": 2.05}, "bottom": {"ionisation_energy": 6.32, "electron_affinity": 2.05}, "gap": 4.27}, "one-shot HSE06": {"top": {"ionisation_energy": 7.05, "electron_affinity": 1.6}, "bottom": {"ionisation_energy": 7.05, "electron_affinity": 1.6}, "gap": 5.45}}}, "r²SCAN+rVV10_structure": {"about": "Coordinations are Hoppe's effective ones, with their weighted bond lengths. An anion's charge is Bader's, with its hydrogens'. A face's anions are those down to 1.2 Å under its outer layer of cations.", "space_group_within_0.05_A": "P1", "its_cut_leaves_two_like_faces": true, "the_crystal": {"coordination": 6.7, "bond_A": 2.134, "bader_charge_e": 2.66, "anions": ["8 O on 3 cations at 2.09 Å, -1.31 e", "8 O on 4 cations at 2.20 Å, -1.36 e"]}, "layers_of_cations_from_the_top": {"coordination": [5.2, 6.5, 6.8, 6.8, 6.8, 6.8, 6.4, 5.3], "bond_A": [2.07, 2.131, 2.131, 2.136, 2.136, 2.132, 2.126, 2.07], "bader_charge_e": [2.59, 2.65, 2.66, 2.66, 2.66, 2.66, 2.65, 2.59]}, "spacings_between_them_A": [1.281, 2.264, 1.484, 2.18, 1.484, 2.282, 1.258], "their_changes_from_the_crystal's_percent": [-16.7, 5.7, -3.5, 1.7, -3.5, 6.5, -18.2], "each_face's_anions_and_any_foreign_ones_inside": {"top": ["2 O on 2 cations at 1.98 Å, -1.21 e", "8 O on 3 cations at 2.13 Å, -1.33 e"], "bottom": ["2 O on 2 cations at 1.98 Å, -1.22 e", "8 O on 3 cations at 2.12 Å, -1.32 e"]}, "cell_A": [[5.107, 0.0, 0.0], [1.684, 14.721, 0.0], [0.0, 0.0, 27.4]], "fractional_positions": {"O": "0.2578 0.7470 0.7443; 0.2578 0.2469 0.7443; 0.8329 0.5641 0.7406; 0.8329 0.0641 0.7406; 0.7554 0.3273 0.7342; 0.7554 0.8273 0.7342; 0.2486 0.4281 0.7079; 0.2486 0.9281 0.7079; 0.4115 0.5841 0.6969; 0.4115 0.0841 0.6969; 0.9179 0.1863 0.6690; 0.9179 0.6863 0.6690; 0.8093 0.4426 0.6632; 0.8093 0.9426 0.6632; 0.4448 0.2570 0.6579; 0.4448 0.7570 0.6579; 0.3174 0.4984 0.6106; 0.3174 0.9984 0.6106; 0.9552 0.3138 0.6057; 0.9552 0.8138 0.6057; 0.8500 0.0737 0.5999; 0.8500 0.5737 0.5999; 0.3518 0.1716 0.5690; 0.3518 0.6716 0.5690; 0.5050 0.8314 0.5650; 0.5050 0.3314 0.5650; 0.9969 0.4346 0.5345; 0.9969 0.9346 0.5345; 0.8951 0.6920 0.5307; 0.8951 0.1920 0.5307; 0.5234 0.0047 0.5237; 0.5234 0.5047 0.5237; 0.4036 0.7498 0.4760; 0.4036 0.2498 0.4760; 0.0369 0.0629 0.4711; 0.0369 0.5629 0.4711; 0.9339 0.8221 0.4660; 0.9339 0.3221 0.4660; 0.4329 0.9215 0.4353; 0.4329 0.4215 0.4353; 0.5848 0.5817 0.4317; 0.5848 0.0817 0.4317; 0.0810 0.6836 0.4008; 0.0810 0.1836 0.4008; 0.9781 0.9405 0.3962; 0.9781 0.4405 0.3962; 0.6091 0.7559 0.3890; 0.6091 0.2559 0.3890; 0.4850 0.4998 0.3426; 0.4850 0.9998 0.3426; 0.1238 0.8117 0.3375; 0.1238 0.3117 0.3375; 0.0124 0.5709 0.3320; 0.0124 0.0709 0.3320; 0.5261 0.6697 0.3025; 0.5261 0.1697 0.3025; 0.6868 0.3249 0.2922; 0.6868 0.8249 0.2922; 0.1814 0.4303 0.2666; 0.1814 0.9303 0.2666; 0.0977 0.1891 0.2612; 0.0977 0.6891 0.2612; 0.6708 0.5067 0.2557; 0.6708 0.0067 0.2557", "Hf": "0.6107 0.4613 0.7243; 0.6107 0.9613 0.7243; 0.0870 0.3120 0.6852; 0.0870 0.8120 0.6852; 0.6852 0.2121 0.6007; 0.6852 0.7121 0.6007; 0.1618 0.0653 0.5456; 0.1618 0.5653 0.5456; 0.7664 0.9607 0.4659; 0.7664 0.4607 0.4659; 0.2446 0.8156 0.4124; 0.2446 0.3156 0.4124; 0.8539 0.7073 0.3322; 0.8539 0.2073 0.3322; 0.3287 0.5610 0.2792; 0.3287 0.0610 0.2792", "Zr": "0.6026 0.1957 0.7233; 0.6026 0.6957 0.7233; 0.0779 0.0492 0.6689; 0.0779 0.5492 0.6689; 0.6847 0.9399 0.5881; 0.6847 0.4399 0.5881; 0.1656 0.7946 0.5349; 0.1656 0.2946 0.5349; 0.7682 0.6901 0.4555; 0.7682 0.1901 0.4555; 0.2457 0.5432 0.4006; 0.2457 0.0432 0.4006; 0.8430 0.4441 0.3142; 0.8430 0.9441 0.3142; 0.3216 0.2936 0.2753; 0.3216 0.7936 0.2753"}}, "run_times": ["a crystal's r²SCAN+rVV10 relaxation in VASP, with steps from PET-MAD (12 atoms): 255 s on 16 vCPUs (AMD EPYC).", "a search of the faces with the learned potential PET-MAD, 4 runs (48 to 96 atoms): 185 to 1,183 s each on 16 vCPUs (AMD EPYC, Intel Xeon).", "a film's r²SCAN+rVV10 relaxation in VASP, with steps from PET-MAD (48 atoms): 394 s on 16 vCPUs (AMD EPYC).", "a film's r²SCAN+rVV10 relaxation in VASP, with steps from PET-MAD (96 atoms): 1,168 s on 32 vCPUs (AMD EPYC).", "relaxations with the learned potential PET-MAD, 2 runs (48 atoms): 29 to 33 s each on 8 vCPUs (AMD EPYC, Intel Xeon).", "a film's single points in VASP, in r²SCAN+rVV10, r²SCAN, PBEsol and the LDA, with Bader's charges by critic2 (96 atoms): 2,780 s on 32 vCPUs (AMD EPYC).", "a film's one-shot HSE06 single point in VASP, after one in r²SCAN+rVV10 (96 atoms): 1,270 s on 32 vCPUs (Intel Xeon).", "a crystal's single points in VASP, in r²SCAN+rVV10, r²SCAN, PBEsol and the LDA, with Bader's charges by critic2, 2 runs (12 to 24 atoms): 322 to 372 s each on 16 vCPUs (AMD EPYC, Intel Xeon).", "a crystal's one-shot HSE06 single point in VASP, after one in r²SCAN+rVV10 (24 atoms): 286 s on 16 vCPUs (AMD EPYC).", "a crystal's one-shot HSE06 single point in VASP, after one in r²SCAN+rVV10 (12 atoms): 210 s on 8 vCPUs (AMD EPYC)."]}